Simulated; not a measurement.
{"formula": "Y2Pd9Cu", "space_group": "P4/mmm", "property": "electric field gradients and quadrupole couplings", "method": {"name": "r²SCAN", "program": "our DFT code", "known_error": "In our tests on 74 crystals, none a known magnet or with a U, 83 quadrupole couplings lay typically 10% from the measured ones, but small ones can be far off, and in four salts with nearly degenerate d orbitals Fe's Mössbauer splittings were mostly 1.6 to 3 times too large."}, "notes": ["The gradients are for atoms at rest. Vzz is the tensor's principal value of largest size. A coupling is the size of eQVzz/h, for the isotope's tabulated quadrupole moment Q (Stone, IAEA, INDC(NDS)-0833, 2021). A site's number counts its element's sites in the structure's order.", "The gradients are those of the magnetic state, whose order, uneven filling of the orbitals or slight distortion can give a site a gradient or an asymmetry that the structure's symmetry forbids. Where it makes a site's atoms differ, the largest is given. An NQR line leaves out the hyperfine field of that order, which would split it."], "caution": "Some of these results are doubtful; see the notes after them.", "values": {"sites": {"Y": {"Vzz_1e21_V_per_m2": -0.39, "asymmetry": 0.0}, "Pd1": {"Vzz_1e21_V_per_m2": 0.82, "asymmetry": 0.0, "isotope": "105Pd", "quadrupole_coupling_size_MHz": 13.1, "highest_NQR_line_MHz": 3.94}, "Pd2": {"Vzz_1e21_V_per_m2": -10.3, "asymmetry": 0.27, "isotope": "105Pd", "quadrupole_coupling_size_MHz": 164, "highest_NQR_line_MHz": 48.4}, "Pd3": {"Vzz_1e21_V_per_m2": -11.2, "asymmetry": 0.0, "isotope": "105Pd", "quadrupole_coupling_size_MHz": 178, "highest_NQR_line_MHz": 53.5}, "Pd4": {"Vzz_1e21_V_per_m2": -4.97, "asymmetry": 0.52, "isotope": "105Pd", "quadrupole_coupling_size_MHz": 79.3, "highest_NQR_line_MHz": 22.7}, "Cu": {"Vzz_1e21_V_per_m2": -0.71, "asymmetry": 0.0, "Vzz_axis": "along c", "isotope": "63Cu", "quadrupole_coupling_size_MHz": 3.8, "highest_NQR_line_MHz": 1.9}}}, "structure": {"cell": {"a": 4.054, "c": 11.837}, "sites": [["Y", "2g", 0, 0, 0.3242], ["Pd", "1c", 0.5, 0.5, 0], ["Pd", "2e", 0, 0.5, 0.5], ["Pd", "2h", 0.5, 0.5, 0.3266], ["Pd", "4i", 0, 0.5, 0.1513], ["Cu", "1a", 0, 0, 0]], "relaxed_in": "r²SCAN", "starting_structure": "a calculated one from the Alexandria database"}, "ground_state": {"method": "r²SCAN", "program": "our DFT code", "energy_above_hull_meV_per_atom": 32, "magnetic_order": "ferromagnetic", "kind_of_order_is_decided_in_this_method": false}, "notes_on_the_results": {"notes": ["At Cu, a coarser mesh of k-points changes the gradient by 8%.", "By Löwdin's projections, Cu's d orbitals hold 9.77 electrons, and dxy + dx²−y² − (dxz + dyz)/2 − dz² is −0.01, with z along the axis of Vzz. These counts move charge from anions to cations, so they compare only between sites with like neighbours, and to about 0.03 electron. A positive imbalance makes Vzz more positive, but uneven p orbitals, which aren't counted, often outweigh it.", "The gradient at Pd1, Pd2, Pd3 and Pd4 is what is left of large parts that cancel. In our repeats of gradients over 0.3 × 10²¹ V/m² that passed our other checks, our DFT code's and VASP's sizes differed by over a quarter at 3 of 36 sites of Pd and 12 of 55 of Pt.", "At Y, Pd1, Pd2, Pd3 and Pd4, a coarser mesh of k-points may change the gradient by up to a quarter, or by 0.04 × 10²¹ V/m² where it is small.", "The remaining notes are on the crystal's structure and ground state.", "The magnetic order is undecided, since the lowest states are too close to rank with confidence. DFT often gives a metal weak moments that the real one lacks, so this one's may not be real."]}, "run_times": {"this_property": ["Our DFT code, r²SCAN single point with electric field gradients, 2 runs (12 atoms, spin-polarised): 32 s (432 k-points) and 91 s (968 k-points) on 16 vCPUs (AMD EPYC).", "Our DFT code, r²SCAN single point (12 atoms, 432 k-points, spin-polarised): 33 s on 16 vCPUs (AMD EPYC).", "Together these used 42 vCPU-minutes."]}}